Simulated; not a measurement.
{"fragment": "CH2C(OH)CHCO", "formula": "C4H4O2", "face": "Rh(100)", "about": "Part of a network of reactions for the thermal atomic layer deposition of Rh on itself. The slab was cut from the crystal at rev-vdW-DF2's lattice (a = 3.811 Å), and is 7.6 Å thick, with its lowest 60% of atoms held. In rev-vdW-DF2 its surface energy is 14% above that of the lowest face that was tried, (111). In rev-vdW-DF2's tests of this slab with Cl, CO and an adatom, a finer k-mesh than the energies' moved an energy of adsorption by up to 0.01 eV (0.6%), a wider cell (where the site was the same) by 0.007 eV (0.4%), and more held layers by 0.02 eV (1.1%), where the percentages are of those energies' mean size.", "method": "Plane-wave PAW DFT. rev-vdW-DF2 made the structures and vibrations, from starts that learned potentials proposed, and r²SCAN+rVV10, optB88-vdW and RPBE are single points on those structures. optB88-vdW is close kin to rev-vdW-DF2, so their agreement shows little, and RPBE has no dispersion, so it binds large fragments too weakly. A star marks what is adsorbed. Each fragment is alone in its cell on a clean face, where a film that grows is crowded and rough. Energies are electronic, with no zero-point energy unless they say so. The slab is Rh80, with its lowest 48 atoms held, in a cell of 1.16 nm² by 22.5 Å, with a dipole correction. Its k-mesh is 2×2 shifted for structures and 3×3 for energies, which are extrapolated from a Gaussian smearing of 0.2 eV. Each energy had a search for lower electronic states. rev-vdW-DF2's also tested for a magnet, and the other methods have spin only where it found one. Free molecules and solids were relaxed in rev-vdW-DF2 too, in cells and meshes of their own, and each method has one cutoff for them and the slab. Atoms count as bonded within 1.22 times the sum of their covalent radii plus 0.1 Å, and hollows of different stacking aren't told apart. Wavenumbers are with the slab held still, so by the reduced mass the stretch of a bond to one of its atoms is too low, by up to about half where that atom is much the lighter.", "search": "The learned potential PET-MAD relaxed 112 starts, which were made by docking it at random sites. It then tried 96 changes to the lowest. Another learned potential relaxed 144 more starts. DFT relaxed 5 of the proposed structures.", "known_errors": ["Against 9 binding energies of H, O and small molecules on Ru, Rh and Ir, derived from measurements, the mean absolute error was 0.33 eV (29% of the mean size) in rev-vdW-DF2, 0.49 (43%) in r²SCAN+rVV10, 0.33 (29%) in optB88-vdW and 0.29 (25%) in RPBE. In rev-vdW-DF2, all of them were too strong. RPBE's error is mostly that of NH₃ and two alkanes, which it binds too weakly or not at all. In rev-vdW-DF2, 7 differences between them of over 0.2 eV (0.61 on average) were 25% off, and 100% had the right sign. So rev-vdW-DF2 missed our pass mark (0.2 eV and 25%, with differences under 50% off and 85% right in sign). Trends between faces are barely tested. No measured case had a halogen, a precursor or a large ligand, or was on Mo or a compound.", "A random 75 early fragments were searched again, about three times as hard and from another seed. In rev-vdW-DF2 that found a state over 0.1 eV lower (3% of a mean formation energy) in 6 of them, by at most 0.8 eV. The larger ones among them had had about 50 to 65 starts on PET-MAD, where later ones have 112."], "first_starts_that_became_something_else_on_PET-MAD": {"cyclo[C(O)CH2C(OH)CH]*": 2, "CH2C(O)CHCO* + H*": 1, "CC(OH)CH2CO* + H*": 1, "CH2C(OH)CCO* + H*": 1}, "adsorption_energy_eV": {"reaction": "CH2C(OH)CHCO(g) → CH2C(OH)CHCO*", "rev-vdW-DF2": -3.48, "r²SCAN+rVV10": -4.05, "optB88-vdW": -3.36, "RPBE": -1.68, "range": "2.37 eV, 75% of their mean size (0.69 eV without RPBE)", "signs": "agree"}, "formation_energy_eV": {"reaction": "4 CH4(g) + 2 H2O(g) → CH2C(OH)CHCO* + 8 H2(g)", "rev-vdW-DF2": 3.54, "r²SCAN+rVV10": 3.77, "optB88-vdW": 3.54, "RPBE": 5.82, "range": "2.28 eV, 55% of their mean size (0.23 eV without RPBE)", "signs": "agree"}, "desorption": {"about": "Whole, by detailed balance with an ideal gas, assuming that every collision sticks with no barrier, on 15 sites a nm². It may react sooner. The adsorbate's atoms vibrate harmonically on a rigid slab, with imaginary modes and those under 50 cm⁻¹ raised to that, which understates the entropy of what is loosely bound.", "°C": [200, 300, 400], "rev-vdW-DF2_zero_point_change_on_adsorbing_eV": 0.01, "free_energy_of_adsorption_at_10_Pa_eV": {"rev-vdW-DF2": [-1.95, -1.63, -1.31], "r²SCAN+rVV10": [-2.52, -2.2, -1.88], "optB88-vdW": [-1.83, -1.51, -1.19], "RPBE": [-0.16, 0.17, 0.48]}, "log10_rate_constant_per_s": {"rev-vdW-DF2": [-16.8, -10.4, -5.9], "r²SCAN+rVV10": [-22.9, -15.4, -10.2], "optB88-vdW": [-15.6, -9.4, -5.1], "RPBE": [2.3, 5.4, 7.5], "range": [25.2, 20.8, 17.7], "range_without_RPBE": [7.3, 6.0, 5.1]}}, "in_rev-vdW-DF2": {"bonded": "C to 1 Rh (×3); O to 1 Rh; C to 2 Rh; O to 2 Rh", "bonds_to_the_slab_Å": {"C1–Rh(s)": [2.15], "C4–Rh(s)": [2.3], "O5–Rh(s)": [2.33], "C7–Rh(s)": [2.13], "C9–Rh(s)": [2.0, 2.14], "O10–Rh(s)": [2.19, 2.23]}, "own_bonds_Å": {"C1–C4": 1.42, "C4–O5": 1.4, "C4–C7": 1.47, "C7–C9": 1.45, "C9–O10": 1.34}, "bader_charge_e": -0.6, "bader_charges_e": {"C1": -0.07, "C4": 0.41, "O5": -1.04, "C7": -0.08, "C9": 0.42, "O10": -0.99}, "work_function_eV": {"clean": 5.37, "with_it": 4.83}, "d_band_centre_of_the_bonded_atoms_when_clean_eV": -1.69, "largest_move_of_a_slab_atom_Å": 0.19, "wavenumbers_cm-1": "115 128 193 208 243 333 351 377 418 467 515 535 553 566 705 763 826 884 941 1043 1134 1164 1212 1270 1368 1464 3022 3024 3111 3327", "poses_and_their_eV_above_it_on_the_structures_mesh": [["C to 1 Rh (×3); O to 1 Rh; C to 2 Rh; O to 2 Rh", 0.0], ["C to 2 Rh (×2); H to 1 Rh; C to 1 Rh (×2); O to 2 Rh", 0.02], ["C to 1 Rh (×3); C to 2 Rh; O to 2 Rh", 0.11], ["C to 1 Rh (×4)", 0.48]], "structure_Å": "C1 0.00 0.00 2.33; H2 -1.01 -0.31 2.61; H3 0.34 0.95 2.74; C4 0.96 -1.01 2.10; O5 2.30 -0.62 2.21; H6 2.86 -1.43 2.19; C7 0.68 -2.45 2.07; H8 -0.08 -2.84 2.76; C9 1.59 -3.37 1.42; O10 1.54 -4.69 1.62; Rh(s) 0.15 -0.03 0.18; Rh(s) 2.91 0.00 0.04; Rh(s) 0.08 -2.71 0.05; Rh(s) 2.90 -2.76 0.04; Rh(s) 2.89 -5.43 0.07; Rh(s) 0.13 -5.42 0.06"}, "run_times": ["a search for a fragment's poses with the learned potential PET-MAD (90 atoms): 1,039 s on 16 vCPUs (AMD EPYC).", "relaxations with a learned potential, and not DFT (90 atoms): 21 s on one shared H100.", "rev-vdW-DF2 relaxation of a slab, 6 runs (80 to 90 atoms): 67 to 275 s each on 16 vCPUs (AMD EPYC, Intel Xeon).", "rev-vdW-DF2 single point on a slab, with a search for lower electronic states, 4 runs (80 to 90 atoms): 26 to 1,126 s each on 16 vCPUs (AMD EPYC, Intel Xeon).", "r²SCAN+rVV10 single point on a slab, with a search for lower electronic states, 2 runs (80 to 90 atoms): 230 to 309 s each on 16 vCPUs (AMD EPYC, Intel Xeon).", "optB88-vdW single point on a slab, with a search for lower electronic states, 2 runs (80 to 90 atoms): 98 to 173 s each on 16 vCPUs (Intel Xeon).", "RPBE single point on a slab, with a search for lower electronic states, 2 runs (80 to 90 atoms): 41 to 63 s each on 16 vCPUs (AMD EPYC, Intel Xeon).", "rev-vdW-DF2 force constants of an adsorbate by finite differences in the DFT code, 2 runs (90 atoms): 880 to 1,180 s each on 16 vCPUs (AMD EPYC, Intel Xeon)."]}